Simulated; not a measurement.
{"formula": "C14H10F2N2O2", "space_group": "P2_1/c", "property": "electric field gradients and quadrupole couplings", "method": {"name": "r²SCAN+rVV10", "program": "dft", "known_error": "In our tests on 74 crystals, 83 quadrupole couplings of various elements lay typically 10% from the measured ones, and within 25% four times in five, though small ones can be far off."}, "notes": ["The gradients are for atoms at rest. Vzz is the tensor's principal value of largest size. A coupling is the size of eQVzz/h, for the isotope's tabulated quadrupole moment Q (Stone, IAEA, INDC(NDS)-0833, 2021). A site's number counts its element's sites in the structure's order.", "Our tests had no ²H, and no ¹⁴N in a molecule. Where water or a CH₃, NH₃ or NH₄ group turns, a measured coupling is an average, and can be far smaller.", "The remaining notes are on the crystal's structure and ground state.", "In a crystal of molecules, the gap in r²SCAN+rVV10 was typically 35 to 45% narrower than by G₀W₀ in our tests."], "caution": "Some of these results are doubtful; see the notes after them.", "values": {"sites": {"C1": {"Vzz_1e21_V_per_m2": 1.45, "asymmetry": 0.93}, "C2": {"Vzz_1e21_V_per_m2": 2.7, "asymmetry": 0.11}, "C3": {"Vzz_1e21_V_per_m2": 3.24, "asymmetry": 0.11}, "C4": {"Vzz_1e21_V_per_m2": 2.74, "asymmetry": 0.66}, "C5": {"Vzz_1e21_V_per_m2": 3.46, "asymmetry": 0.29}, "C6": {"Vzz_1e21_V_per_m2": -4.31, "asymmetry": 0.88}, "C7": {"Vzz_1e21_V_per_m2": 2.21, "asymmetry": 0.28}, "H1": {"Vzz_1e21_V_per_m2": 2.9, "asymmetry": 0.05, "isotope": "2H", "quadrupole_coupling_size_MHz": 0.201, "highest_NQR_line_MHz": 0.153}, "H2": {"Vzz_1e21_V_per_m2": 2.9, "asymmetry": 0.06, "isotope": "2H", "quadrupole_coupling_size_MHz": 0.2, "highest_NQR_line_MHz": 0.153}, "H3": {"Vzz_1e21_V_per_m2": 3.01, "asymmetry": 0.22, "isotope": "2H", "quadrupole_coupling_size_MHz": 0.208, "highest_NQR_line_MHz": 0.167}, "H4": {"Vzz_1e21_V_per_m2": 2.78, "asymmetry": 0.04, "isotope": "2H", "quadrupole_coupling_size_MHz": 0.192, "highest_NQR_line_MHz": 0.146}, "H5": {"Vzz_1e21_V_per_m2": 2.93, "asymmetry": 0.07, "isotope": "2H", "quadrupole_coupling_size_MHz": 0.202, "highest_NQR_line_MHz": 0.155}, "O": {"Vzz_1e21_V_per_m2": -14.5, "asymmetry": 0.42, "isotope": "17O", "quadrupole_coupling_size_MHz": 8.95, "highest_NQR_line_MHz": 2.6}, "N": {"Vzz_1e21_V_per_m2": -9.25, "asymmetry": 0.9, "Vzz_axis": "at 84° to the line to its nearest atom, an H", "isotope": "14N", "quadrupole_coupling_size_MHz": 4.57, "highest_NQR_line_MHz": 4.46}, "F": {"Vzz_1e21_V_per_m2": 27.4, "asymmetry": 0.17}}}, "structure": {"cell": {"a": 4.739, "b": 6.78, "c": 17.661, "beta": 92.9}, "sites": [["C", "4e", 0.0336, 0.1305, 0.4039], ["C", "4e", 0.1012, 0.704, 0.8594], ["C", "4e", 0.1242, 0.1815, 0.6934], ["C", "4e", 0.1392, 0.2117, 0.9561], ["C", "4e", 0.1792, 0.5492, 0.9072], ["C", "4e", 0.1893, 0.6481, 0.1503], ["C", "4e", 0.2697, 0.4961, 0.1988], ["H", "4e", 0.1848, 0.1986, 0.2314], ["H", "4e", 0.2179, 0.6586, 0.3632], ["H", "4e", 0.2603, 0.5838, 0.5332], ["H", "4e", 0.3555, 0.5652, 0.9481], ["H", "4e", 0.4428, 0.5177, 0.2402], ["O", "4e", 0.3871, 0.2085, 0.9817], ["N", "4e", 0.0457, 0.571, 0.5254], ["F", "4e", 0.3282, 0.6786, 0.6588]], "relaxed_in": "r²SCAN+rVV10", "starting_structure": "a measured one from the Crystallography Open Database"}, "ground_state": {"method": "r²SCAN+rVV10", "program": "dft", "energy_above_hull_meV_per_atom": 300, "magnetic_order": "none"}, "notes_on_the_results": {"notes": ["By Löwdin's projections, N's p orbital along the axis of Vzz holds 1.59 electrons, and the two across it 1.18 each on average. These counts move charge from anions to cations, so they compare only between sites with like neighbours, and to about 0.03 electron. In our tests such counts followed large changes of a gradient, but not always those of about 10%.", "Where the asymmetry is near 1, Vzz's sign and axis say little.", "The remaining notes are on the crystal's structure and ground state.", "Its volume ends 7% smaller than in the measured structure from which it began. The calculation leaves out thermal and zero-point expansion."]}, "run_times": {"this_property": ["r²SCAN+rVV10 single point with electric field gradients (60 atoms, 72 k-points): 33 s on 16 vCPUs (Intel Xeon).", "r²SCAN+rVV10 single point (60 atoms, 72 k-points): 45 s on 16 vCPUs (Intel Xeon).", "Together these used 21 vCPU-minutes."]}}